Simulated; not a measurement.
{"formula": "AuP2", "space_group": "C2/c", "property": "relaxed structure and formation energy", "method": {"name": "r²SCAN", "program": "our DFT code", "known_error": "On compounds other than oxides and halides in our tests, it missed measured formation enthalpies by 0.06 eV per atom and volumes by 1.6% on average. Its competing phases and elements may have used any of our builds. Put on one zero, their energies agreed within 0.13 meV per atom in nine of ten, but about one magnetic run in fifty ended in another state."}, "notes": ["A learned potential took the relaxation's first steps, and DFT finished it. No distortion of lower symmetry was looked for, except any that an order of spins or orbitals brings, so the crystal may be unstable against one.", "The values with spin–orbit coupling rest on a further run, with no atom moved. All the others leave it out. In our tests on six compounds, our DFT code and VASP differed by 0.01 eV per atom on average in the coupling's effect on the formation energy.", "The hull is built from a list of measured and predicted phases of these elements, in the same method. Most of those were relaxed by a learned potential and then loosely by DFT, which in a few left the potential's cell as it was.", "In our tests the cohesive energies of 22 transition metals missed by 0.4 eV per atom on average, and a compound carries its elements' errors in proportion.", "The states at the Fermi level are averaged over about 0.1 eV.", "The formation energy is relative to fcc Au and black P (measured enthalpies usually start from red P or else from white P, which lies higher)."], "structure": {"cell": {"a": 7.344, "b": 6.103, "c": 6.154, "beta": 125.88}, "sites": [["Au", "4c", 0.25, 0.25, 0], ["P", "8f", 0.1803, 0.1305, 0.3337]], "relaxed_in": "r²SCAN", "before_relaxation": {"source": "a calculated one, made by putting other elements into a structure from the Materials Project or the Crystallography Open Database and relaxing it with the learned potential PET-OMat", "space_group": "C2/c", "cell": {"a": 7.143, "b": 6.198, "c": 6.197, "beta": 124.84}, "sites": [["Au", "4c", 0.25, 0.25, 0], ["P", "8f", 0.1855, 0.1302, 0.339]]}}, "values": {"formation_energy_eV_per_atom": -0.084, "energy_above_hull_meV_per_atom": 56, "cohesive_energy_eV_per_atom": 3.48, "band_gap_eV": 0.0, "states_at_fermi_level_per_eV_per_atom": 0.39, "unenhanced_sommerfeld_coefficient_mJ_per_K2_per_mol_of_atoms": 0.91, "density_g_per_cm3": 7.69, "volume_Å3_per_atom": 18.63, "magnetic_order": "none", "formation_energy_with_spin_orbit_eV_per_atom": -0.095, "band_gap_with_spin_orbit_eV": 0.0, "states_at_fermi_level_with_spin_orbit_per_eV_per_atom": 0.39, "dimensions_of_bonding": 3, "is_polar": false, "nearest_neighbours_Å": {"P–P": 2.21, "Au–P": 2.47}, "neighbours": {"Au": "4 P (2 at 2.47 and 2 at 2.50 Å) and 2 Au at 3.12 Å [AuP₄ square]", "P": "2 P at 2.21 and 2.22 Å (102° apart) and 2 Au at 2.47 and 2.50 Å"}, "lowest_mixture_of_other_formulas": [{"formula": "Au2P3", "space_group": "C2/m", "share_of_atoms": 0.784, "formation_energy_eV_per_atom": -0.166, "structure_is_from": "the Materials Project"}, {"formula": "AuP10", "space_group": "P-1", "share_of_atoms": 0.216, "formation_energy_eV_per_atom": -0.045, "structure_is_by_analogy": true}], "energy_above_that_mixture_meV_per_atom": 56}, "notes_on_the_results": {"notes": ["Through its 4 P, Au shares corners with 4 Au (Au–P–Au 122°).", "Another structure of this formula, one from Alexandria in space group Cmmm, is level with the crystal, and its volume is about 3% larger.", "No lower state came from starting with parallel or opposed spins."]}, "run_times": {"relaxation_and_ground_state": ["Our DFT code, r²SCAN single point, 7 runs (6 atoms): from 6 s (288 k-points, light settings) to 22 s (768 k-points) on 4 vCPUs (Intel Xeon), summing to 89 s.", "Our DFT code, r²SCAN single point, 5 runs (spin-polarised, light settings): from 4 s (6 atoms, 288 k-points) to 9 s (12 atoms, 144 k-points) on 16 vCPUs, summing to 34 s.", "Our DFT code, r²SCAN relaxation (6 atoms, 360 k-points, 7 steps): 11 s on 16 vCPUs (AMD EPYC).", "Our DFT code, r²SCAN single point with band energies (6 atoms, 384 k-points, bands at 532 k-points): 6 s on 16 vCPUs (AMD EPYC).", "Our DFT code, r²SCAN single point with density of states (6 atoms, 180 k-points, 1,440-point k-mesh for the density of states): 5 s on 16 vCPUs (AMD EPYC).", "Our DFT code, r²SCAN+SOC single point with density of states (6 atoms, 180 k-points, 1,440-point k-mesh for the density of states): 11 s on 16 vCPUs (AMD EPYC).", "Together these used 24 vCPU-minutes."]}}